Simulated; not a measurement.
{"formula": "Pa3Ru2RhGa3", "space_group": "P-62m", "property": "Mössbauer parameters", "of": {"nucleus": "99Ru"}, "method": {"name": "r²SCAN", "program": "dft", "known_error": "In our tests its isomer shifts missed 11 measured ones by 0.06 mm/s on average, of a range of 1.9."}, "notes": ["The parameters are for atoms at rest. Velocities are for the γ ray of 89.4 keV. The coupling is eQVzz, for the excited level's tabulated quadrupole moment Q of +231 mb (Stone, IAEA, INDC(NDS)-0833, 2021).", "The isomer shift is against Ru metal, from the density at the nucleus by a straight line that is fitted to the measured shifts of 11 sites. Four of those are complex ions, which we calculated in salts of our own choice. We haven't compared this nucleus's calculated couplings with measured ones.", "Spin–orbit coupling is left out, which can move the gradients at and beside Pa. In our tests it moved some heavy elements' by next to nothing, and Bi's in Bi₂Se₃ by over half.", "The remaining notes are on the crystal's structure and ground state.", "Few compounds of Pa have been made, so a missing competing phase is likelier than usual.", "DFT can miss strong correlation in the 5f bands of protactinium, so the real states at the Fermi level may be quite different."], "structure": {"cell": {"a": 7.023, "c": 3.939}, "sites": [["Pa", "3f", 0.4186, 0, 0], ["Ru", "2d", "1/3", "2/3", 0.5], ["Rh", "1a", 0, 0, 0], ["Ga", "3g", 0.7596, 0, 0.5]], "relaxed_in": "r²SCAN", "starting_structure": "a calculated one from the Alexandria database"}, "values": {"sites": {"Ru": {"isomer_shift_mm_per_s": 0.17, "quadrupole_coupling_mm_per_s": 1.26, "Vzz_1e21_V_per_m2": 16.2, "asymmetry": 0, "Vzz_axis": "along c"}}}, "ground_state": {"method": "r²SCAN", "program": "dft", "energy_above_hull_meV_per_atom": 0, "magnetic_order": "none"}, "notes_on_the_results": {"notes": ["By Löwdin's projections, Ru's d orbitals hold 7.27 electrons, and dxy + dx²−y² − (dxz + dyz)/2 − dz² is +0.02, with z along the axis of Vzz. These counts move charge from anions to cations, so they compare only between sites with like neighbours, and to about 0.03 electron. A positive imbalance makes Vzz more positive, but uneven p orbitals, which aren't counted, often outweigh it."]}, "run_times": {"this_property": ["r²SCAN single point with electric field gradients (9 atoms, 3,024 k-points): 93 s on 16 vCPUs (Intel Xeon).", "r²SCAN single point with electric field gradients (9 atoms, 1,296 k-points): 2.1 min on 4 vCPUs (Intel Xeon).", "r²SCAN single point (9 atoms, 637 k-points): 78 s on 4 vCPUs (Intel Xeon).", "Together these used 38 vCPU-minutes."]}}